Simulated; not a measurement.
{"formula": "ZnCo3F8", "space_group": "C222", "property": "refractive index and optical absorption", "method": {"name": "r²SCAN+U by independent particles, moved to HSE06's gap, without excitons, local fields, phonons or spin–orbit coupling", "program": "dft", "known_error": "We have no test on magnets, and in our tests on 54 other crystals with direct gaps over 1.2 eV, it missed the refractive index measured below the gap by 3% on average."}, "notes": ["In a magnet one shift for all transitions is crude, and those within an ion's own shell, which colour many such crystals, are missing. Its magnetic order, with its orbitals, has less symmetry than the given structure, and so adds to any difference between polarisations. Domains, or warmth, would average that part out.", "The onsets share the error of HSE06's gap. In our tests on 44 magnetic insulators of 3d metals, HSE06 missed the measured gap, mostly an edge of absorption, by 0.7 eV on average, and was usually too wide.", "The remaining notes are on the crystal's structure and ground state.", "In our tests on five chlorides and bromides, the gap in r²SCAN with a U was up to 1.5 eV too narrow. We have tested no fluoride, whose gap may be several eV too narrow.", "r²SCAN+U can choose the wrong magnetic order, or give one to a crystal that really has none."], "caution": "Some of these results are doubtful; see the notes after them.", "structure": {"cell": {"a": 5.436, "b": 9.515, "c": 6.083}, "sites": [["Zn", "2a", 0, 0, 0], ["Co", "2d", 0, 0, 0.5], ["Co", "4k", 0.25, 0.25, 0.2487], ["F", "4g", 0, 0.215, 0], ["F", "4h", 0, 0.2145, 0.5], ["F", "8l", 0.2403, 0.0339, 0.2474]], "relaxed_in": "r²SCAN+U (U = 2.3 eV on Co)", "starting_structure": "a calculated one from the Alexandria database"}, "values": {"refractive_index_at_long_wavelengths": 1.49, "electronic_permittivity": 2.23, "refractive_index_at_589_nm": 1.51, "refractive_index_at_589_nm_by_polarisation": {"along a": 1.48, "along b": 1.51, "along c": 1.52}, "birefringence_at_long_wavelengths": 0.037, "birefringence_at_589_nm": 0.038, "abbe_number": 65, "onset_of_direct_absorption_at_1_per_μm_eV": 5.14, "onset_above_band_gap_eV": 0.24, "onset_of_direct_absorption_at_10_per_μm_eV": 7.14, "direct_absorption_at_589_nm_per_μm": 0, "efficiency_of_an_ideal_solar_cell_0.5_μm_thick_by_direct_absorption_percent": 0.0}, "ground_state": {"method": "r²SCAN+U", "program": "dft", "energy_above_hull_meV_per_atom": 86, "magnetic_order": "ferrimagnetic", "kind_of_order_is_decided_in_this_method": false}, "notes_on_the_results": {"notes": ["Every transition is moved up by 1.03 eV, which makes the least direct gap 4.96 eV, as in HSE06. The band gap in HSE06 is 4.90 eV, and without a phonon or the flip of a spin nothing is absorbed between the two.", "The transition across r²SCAN+U's least direct gap, at Γ, is forbidden or nearly so: its Kane energy 2|p|²/m is under 0.01 eV. The first transition at that point whose mean Kane energy is 1 eV or more lies 2.63 eV higher.", "Some polarisation reaches 1 per μm at 5.06 eV, but from 5.42 to 5.85 eV none does, and only at 5.94 eV do they all. By axis, it is first reached at 5.93 eV along a, 5.07 eV along b and 5.13 eV along c. In between, the strongest absorption falls back to 0.09 per μm, at 5.50 eV.", "Up to 12 eV, the mean ε₂, smoothed by 0.1 eV, has peaks of 0.93 at 7.3 eV and 1.8 at 9.7 eV.", "A weaker band lies below the main absorption, and the onset at 1 per μm may be either's.", "The remaining notes are on the crystal's structure and ground state.", "The magnetic order is undecided, since the lowest states are too close to rank with confidence."]}, "run_times": {"this_property": ["HSE06 single point with band energies (12 atoms, 32 k-points, bands at 5 k-points, spin-polarised): 49 s on 16 vCPUs (AMD EPYC).", "r²SCAN+U single point with independent-particle optics (12 atoms, 252 k-points, 111 bands, k·p interpolation between the k-points, spin-polarised): 82 s on 16 vCPUs (AMD EPYC).", "r²SCAN+U single point with independent-particle optics (12 atoms, 252 k-points, 1 k-point for the optics, 36 empty bands, spin-polarised): 94 s on 16 vCPUs (AMD EPYC).", "Together these used 60 vCPU-minutes."]}}